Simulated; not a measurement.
{"material": "amorphous Hf₀.₆Al₀.₄O₁.₈ on InP", "family": "amorphous insulators on silicon, germanium and other cubic channels", "design": {"channel": "InP", "host": "Hf", "guest": "Al", "share": 0.4, "nitrogen": 0}, "what": "one periodic stack of amorphous Hf₀.₆Al₀.₄O₁.₈ and InP(001), with two interfaces", "formula": "Al22Hf33In48O111P40", "method": "A stack is periodic, with two abrupt interfaces on InP(001), and has no native oxide, interlayer, hydrogen or fixed charge. Both of the channel's faces end in In. The insulator has just enough extra anions to take the electrons of the faces' cut bonds. The insulator was melted and quenched between the faces by the learned potential PET-MAD, with every mass set to 25 u, under restraints that keep the channel whole, its back bonds free of anions, the anions apart and the film unpolarised. Then r²SCAN relaxed it for up to about eight steps at one k-point, with the channel's inner planes held, and lined up the two sides by the potentials at their atoms. The insulator's edges are medians over 6 cells of the glass alone, which PET-MAD quenched and r²SCAN relaxed. They are from PBE0 with 1/ε∞ of exact exchange, in one snapshot of PET-MAD's zero-point and 300 K vibrations. The channel's edges are HSE06's at r²SCAN's lattice, with the valence edge raised as spin–orbit coupling raises r²SCAN's. The code is our DFT code, but for the channel's lattice and spin–orbit shift and the glass's ε∞, which are VASP's.", "check_against_measurements": {"summary": "This method failed its check, against internal photoemission from one group on 12 channels and photoemission from seven groups on silicon. Between channels, a change in the insulator's conduction edge over the channel's valence edge was 0.68 eV off (root mean square), where 0.5 was allowed and predicting no change gives 0.70. A change of insulator was 0.69 eV off for electrons, against 0.64, and 0.87 for holes, against 0.92. Without silica, both were about twice as far off as predicting no change. Against internal photoemission, the conduction edges of insulators other than silica lay 0.5 eV too low on silicon, on average, and 0.5 eV too high on germanium. Barriers for holes were 0.7 eV too high on average, and Al₂O₃'s and HfO₂'s on silicon 0.9 to 2.3 eV too high. Nine of the alloy channels weren't compared, SiGe among them. The channel's gap, which the barrier for electrons subtracts, is unchecked, as are the density, the permittivity and the bonds.", "properties": {}}, "caveats": ["The potential feels no long-range field, and it sets where the ions near the interface end up, and so the interface's dipole. Melting eight pairs again in r²SCAN moved their mean barriers by up to 0.7 eV, and the standard errors leave that out.", "A stack has a gap if r²SCAN gives it over 0.3 eV at its one k-point. The others are averaged in, and the mean is unsound if they are the majority.", "By our own rule, a cell is partly crystallised if its cations' strongest Bragg peak is over half a perfect crystal's. Glassy ones have 0.15 to 0.4 of it, and some lie between.", "The hybrid's gaps of these glasses can miss those of real films by about 2 eV either way. Silica's is 9.9 eV against a measured 8.9 (Afanas'ev and Stesmans, 2000)."], "this_stack": {"electron_barrier_ev": 2.978, "hole_barrier_ev": 2.272, "r2scan_gap_at_one_k_point_ev": 1.536}, "mean_of_all_stacks": {"electron_barrier_ev": 2.745, "hole_barrier_ev": 2.508, "percent_with_a_gap": 100.0}, "partly_crystallised": false, "strongest_bragg_peak_of_the_cations": 0.159, "mean_atom_of_the_channel_faces": {"bonds_to_insulator_anions": 2.438, "bonds_to_insulator_cations": 0.125, "bonds_along_the_face": 0.0, "share_with_under_four_bonds": 0.0}, "largest_force_left_ev_angstrom": 0.673, "quench_ps": 13.8, "structure_from_learned_potential": {"lattice_angstrom": [[11.81, 0.0, 0.0], [0.0, 11.81, 0.0], [0.0, 0.0, 32.064]], "sites_fractional": [["In", 0.0017, 0.0556, 0.4624], ["In", 0.2371, 0.2973, 0.468], ["In", 0.0284, 0.5265, 0.4635], ["In", 0.2611, 0.7772, 0.4685], ["In", 0.4935, 0.9986, 0.4466], ["In", 0.7409, 0.2197, 0.4596], ["In", 0.4979, 0.4884, 0.4575], ["In", 0.7082, 0.7288, 0.4632], ["P", 0.1219, 0.3885, 0.4102], ["P", 0.3596, 0.1423, 0.4178], ["P", 0.1252, 0.8922, 0.4205], ["P", 0.3714, 0.6296, 0.4194], ["P", 0.6293, 0.3649, 0.4142], ["P", 0.8736, 0.1297, 0.406], ["P", 0.6238, 0.8649, 0.4083], ["P", 0.8757, 0.6346, 0.421], ["In", 0.0047, 0.2566, 0.3655], ["In", 0.2494, 0.0035, 0.3701], ["In", 0.0045, 0.7593, 0.3725], ["In", 0.2555, 0.5067, 0.3676], ["In", 0.4961, 0.2474, 0.3687], ["In", 0.7496, 0.9951, 0.3658], ["In", 0.4925, 0.7418, 0.3669], ["In", 0.755, 0.5027, 0.371], ["P", 0.125, 0.125, 0.3223], ["P", 0.375, 0.375, 0.3223], ["P", 0.125, 0.625, 0.3223], ["P", 0.375, 0.875, 0.3223], ["P", 0.625, 0.125, 0.3223], ["P", 0.875, 0.375, 0.3223], ["P", 0.625, 0.625, 0.3223], ["P", 0.875, 0.875, 0.3223], ["In", 0.0, 0.0, 0.2762], ["In", 0.25, 0.25, 0.2762], ["In", 0.0, 0.5, 0.2762], ["In", 0.25, 0.75, 0.2762], ["In", 0.5, 0.0, 0.2762], ["In", 0.75, 0.25, 0.2762], ["In", 0.5, 0.5, 0.2762], ["In", 0.75, 0.75, 0.2762], ["P", 0.125, 0.375, 0.2302], ["P", 0.375, 0.125, 0.2302], ["P", 0.125, 0.875, 0.2302], ["P", 0.375, 0.625, 0.2302], ["P", 0.625, 0.375, 0.2302], ["P", 0.875, 0.125, 0.2302], ["P", 0.625, 0.875, 0.2302], ["P", 0.875, 0.625, 0.2302], ["In", 0.0, 0.25, 0.1842], ["In", 0.25, 0.0, 0.1842], ["In", 0.0, 0.75, 0.1842], ["In", 0.25, 0.5, 0.1842], ["In", 0.5, 0.25, 0.1842], ["In", 0.75, 0.0, 0.1842], ["In", 0.5, 0.75, 0.1842], ["In", 0.75, 0.5, 0.1842], ["P", 0.125, 0.125, 0.1381], ["P", 0.375, 0.375, 0.1381], ["P", 0.125, 0.625, 0.1381], ["P", 0.375, 0.875, 0.1381], ["P", 0.625, 0.125, 0.1381], ["P", 0.875, 0.375, 0.1381], ["P", 0.625, 0.625, 0.1381], ["P", 0.875, 0.875, 0.1381], ["In", 0.0053, 0.9909, 0.0887], ["In", 0.2611, 0.2366, 0.0936], ["In", 0.0087, 0.4926, 0.094], ["In", 0.2515, 0.7509, 0.0904], ["In", 0.5049, 0.9958, 0.0911], ["In", 0.7595, 0.2368, 0.0918], ["In", 0.5075, 0.4961, 0.0925], ["In", 0.7582, 0.7429, 0.0916], ["P", 0.1288, 0.3569, 0.0519], ["P", 0.373, 0.1094, 0.0433], ["P", 0.1374, 0.8733, 0.0373], ["P", 0.3808, 0.6214, 0.0476], ["P", 0.6355, 0.3668, 0.0482], ["P", 0.8691, 0.1039, 0.0413], ["P", 0.6358, 0.8711, 0.0473], ["P", 0.8938, 0.6212, 0.0478], ["In", 0.0087, 0.2316, 0.0058], ["In", 0.2625, 0.9928, 0.9839], ["In", 0.0254, 0.7237, 0.9974], ["In", 0.2602, 0.4783, 0.0109], ["In", 0.4933, 0.2538, 0.0081], ["In", 0.7563, 0.9625, 0.9908], ["In", 0.5109, 0.7442, 0.0044], ["In", 0.7815, 0.4781, 0.0075], ["O", 0.0361, 0.6421, 0.6844], ["O", 0.5083, 0.5148, 0.9305], ["O", 0.7809, 0.358, 0.5827], ["O", 0.7024, 0.264, 0.7192], ["O", 0.8983, 0.2031, 0.4962], ["O", 0.6637, 0.3225, 0.8034], ["O", 0.8736, 0.8074, 0.8402], ["O", 0.5188, 0.3648, 0.6604], ["O", 0.7938, 0.3731, 0.8756], ["O", 0.1231, 0.1876, 0.5018], ["O", 0.2322, 0.7942, 0.5379], ["Al", 0.5766, 0.5023, 0.6617], ["Al", 0.7343, 0.6218, 0.7665], ["O", 0.1553, 0.1267, 0.8649], ["O", 0.4152, 0.8707, 0.483], ["Al", 0.858, 0.1375, 0.879], ["Hf", 0.2618, 0.3186, 0.7741], ["Al", 0.5959, 0.2509, 0.6802], ["Hf", 0.5323, 0.4796, 0.8212], ["Hf", 0.3076, 0.3625, 0.6556], ["Hf", 0.3005, 0.8463, 0.7352], ["O", 0.899, 0.3146, 0.6533], ["Al", 0.7145, 0.9885, 0.5081], ["O", 0.9537, 0.2214, 0.9068], ["O", 0.3456, 0.3883, 0.5937], ["Hf", 0.8827, 0.6729, 0.5874], ["O", 0.5262, 0.597, 0.6216], ["Al", 0.9316, 0.534, 0.8277], ["O", 0.3882, 0.3709, 0.4929], ["Hf", 0.1352, 0.5635, 0.9179], ["Al", 0.2788, 0.6041, 0.8003], ["O", 0.2098, 0.7194, 0.8257], ["O", 0.6437, 0.7467, 0.7874], ["Hf", 0.4777, 0.9044, 0.919], ["O", 0.4977, 0.1769, 0.7143], ["O", 0.306, 0.0043, 0.7178], ["Hf", 0.8383, 0.1742, 0.6877], ["O", 0.7208, 0.7, 0.7175], ["Al", 0.7603, 0.8678, 0.6278], ["O", 0.8707, 0.989, 0.8834], ["O", 0.3663, 0.1902, 0.8038], ["Hf", 0.809, 0.3631, 0.7653], ["O", 0.4637, 0.0149, 0.6547], ["O", 0.8876, 0.0482, 0.7288], ["O", 0.3703, 0.3642, 0.9814], ["O", 0.7659, 0.939, 0.7863], ["O", 0.3014, 0.308, 0.7157], ["O", 0.5977, 0.6095, 0.8665], ["O", 0.0171, 0.7001, 0.9334], ["O", 0.1453, 0.3533, 0.6475], ["Hf", 0.8022, 0.8991, 0.7267], ["O", 0.8941, 0.4488, 0.5118], ["O", 0.3115, 0.1716, 0.5548], ["Hf", 0.9194, 0.8226, 0.9072], ["O", 0.0704, 0.8429, 0.8715], ["O", 0.5383, 0.2387, 0.9446], ["O", 0.0477, 0.8847, 0.6694], ["Al", 0.5014, 0.833, 0.5266], ["Hf", 0.0509, 0.7871, 0.8094], ["O", 0.6004, 0.5484, 0.7699], ["O", 0.4959, 0.6936, 0.5402], ["O", 0.9079, 0.5403, 0.6263], ["O", 0.9183, 0.7735, 0.7283], ["O", 0.2483, 0.9838, 0.5931], ["Hf", 0.6579, 0.606, 0.9337], ["O", 0.0004, 0.1356, 0.6615], ["O", 0.1295, 0.2121, 0.7774], ["O", 0.9199, 0.3984, 0.806], ["O", 0.8778, 0.1321, 0.8235], ["O", 0.6285, 0.9982, 0.9448], ["O", 0.4468, 0.7874, 0.6895], ["Al", 0.4161, 0.6602, 0.6541], ["O", 0.9866, 0.5263, 0.8802], ["Hf", 0.3997, 0.0745, 0.5975], ["Al", 0.5928, 0.1219, 0.9166], ["O", 0.0833, 0.6539, 0.5906], ["Hf", 0.5214, 0.2255, 0.7753], ["Al", 0.0354, 0.2652, 0.6365], ["O", 0.5285, 0.7362, 0.9363], ["O", 0.4397, 0.9167, 0.5677], ["O", 0.5272, 0.1897, 0.5771], ["O", 0.2946, 0.9657, 0.9161], ["O", 0.3533, 0.6686, 0.7584], ["O", 0.3019, 0.5437, 0.6579], ["Hf", 0.3214, 0.0995, 0.8567], ["Hf", 0.8604, 0.6232, 0.6884], ["O", 0.1396, 0.5732, 0.9794], ["O", 0.1167, 0.4079, 0.5037], ["O", 0.6204, 0.8787, 0.8537], ["O", 0.6503, 0.6226, 0.9944], ["Al", 0.381, 0.1037, 0.6897], ["O", 0.1352, 0.6476, 0.4898], ["O", 0.7695, 0.7281, 0.908], ["O", 0.7906, 0.505, 0.9425], ["Al", 0.9838, 0.9933, 0.6462], ["O", 0.3964, 0.5728, 0.8357], ["Hf", 0.9309, 0.9222, 0.5448], ["Hf", 0.9904, 0.126, 0.7767], ["Hf", 0.4108, 0.6328, 0.897], ["O", 0.6792, 0.2891, 0.5185], ["O", 0.4149, 0.8901, 0.9771], ["O", 0.6202, 0.8545, 0.6328], ["Al", 0.5435, 0.8998, 0.6744], ["O", 0.9958, 0.9607, 0.7973], ["Al", 0.6777, 0.301, 0.8599], ["Hf", 0.4348, 0.3277, 0.5516], ["O", 0.707, 0.1688, 0.8846], ["O", 0.695, 0.1911, 0.6427], ["O", 0.0077, 0.007, 0.5918], ["O", 0.4422, 0.3793, 0.7841], ["O", 0.2878, 0.9544, 0.8296], ["Al", 0.3085, 0.8448, 0.581], ["O", 0.8528, 0.9538, 0.4906], ["O", 0.1372, 0.8248, 0.7555], ["O", 0.7237, 0.4934, 0.6623], ["Hf", 0.7278, 0.4534, 0.5272], ["O", 0.5756, 0.0894, 0.801], ["Al", 0.8687, 0.9612, 0.8275], ["Hf", 0.1481, 0.0946, 0.558], ["O", 0.3087, 0.2436, 0.901], ["Hf", 0.1361, 0.2218, 0.914], ["Hf", 0.419, 0.3647, 0.921], ["O", 0.733, 0.5993, 0.5662], ["Al", 0.0644, 0.7844, 0.708], ["O", 0.4126, 0.7984, 0.8749], ["O", 0.8916, 0.8776, 0.9652], ["O", 0.5391, 0.3557, 0.8683], ["O", 0.2177, 0.7579, 0.6892], ["O", 0.4553, 0.8561, 0.7668], ["O", 0.5572, 0.4551, 0.5527], ["O", 0.2515, 0.6949, 0.9113], ["O", 0.901, 0.3524, 0.9798], ["Hf", 0.1738, 0.6467, 0.6454], ["O", 0.8294, 0.9761, 0.6578], ["O", 0.6345, 0.9278, 0.7182], ["Hf", 0.9986, 0.3088, 0.5258], ["O", 0.1364, 0.1389, 0.9682], ["O", 0.7918, 0.5968, 0.8173], ["O", 0.3003, 0.49, 0.9072], ["O", 0.8234, 0.5157, 0.7387], ["O", 0.4975, 0.5838, 0.6961], ["Hf", 0.5915, 0.925, 0.7946], ["Al", 0.1142, 0.7043, 0.5396], ["O", 0.7541, 0.0582, 0.5558], ["Hf", 0.7105, 0.7338, 0.8483], ["O", 0.0088, 0.6336, 0.8002], ["O", 0.9134, 0.2526, 0.7384], ["O", 0.6353, 0.0799, 0.477], ["O", 0.8131, 0.8391, 0.5781], ["O", 0.4783, 0.0627, 0.8881], ["Hf", 0.2429, 0.8419, 0.8731], ["Al", 0.5698, 0.6006, 0.57], ["O", 0.0765, 0.9836, 0.5176], ["O", 0.0488, 0.2334, 0.5808], ["O", 0.9719, 0.7575, 0.5376], ["O", 0.8346, 0.7402, 0.6429], ["Al", 0.8197, 0.4226, 0.6301], ["O", 0.3175, 0.7337, 0.6174], ["O", 0.2202, 0.4722, 0.7898], ["Hf", 0.515, 0.694, 0.7434], ["O", 0.3382, 0.1831, 0.6446], ["Hf", 0.912, 0.3966, 0.9173], ["Hf", 0.6958, 0.2031, 0.5764], ["O", 0.6437, 0.8571, 0.5099], ["O", 0.6546, 0.5628, 0.4839], ["O", 0.0958, 0.3867, 0.9248]]}, "structure_after_r2scan": {"lattice_angstrom": [[11.81, 0.0, 0.0], [0.0, 11.81, 0.0], [0.0, 0.0, 32.064]], "sites_fractional": [["In", 0.0048, 0.0331, 0.4578], ["In", 0.2169, 0.2934, 0.4729], ["In", 0.0414, 0.5304, 0.4546], ["In", 0.2601, 0.7775, 0.4691], ["In", 0.4931, 0.994, 0.4457], ["In", 0.7111, 0.2291, 0.463], ["In", 0.4908, 0.4909, 0.4616], ["In", 0.7005, 0.7247, 0.4662], ["P", 0.1296, 0.3812, 0.4081], ["P", 0.3553, 0.1381, 0.4197], ["P", 0.1253, 0.8841, 0.4178], ["P", 0.3718, 0.6323, 0.42], ["P", 0.615, 0.3685, 0.4141], ["P", 0.8671, 0.1396, 0.414], ["P", 0.6279, 0.8618, 0.4089], ["P", 0.8717, 0.6321, 0.4218], ["In", 0.9995, 0.2518, 0.3669], ["In", 0.2505, 0.0033, 0.3696], ["In", 0.9997, 0.7536, 0.3712], ["In", 0.2602, 0.5081, 0.3676], ["In", 0.4895, 0.2428, 0.369], ["In", 0.7549, 0.0001, 0.3683], ["In", 0.4939, 0.7421, 0.3671], ["In", 0.7518, 0.4998, 0.3716], ["P", 0.125, 0.125, 0.3223], ["P", 0.375, 0.375, 0.3223], ["P", 0.125, 0.625, 0.3223], ["P", 0.375, 0.875, 0.3223], ["P", 0.625, 0.125, 0.3223], ["P", 0.875, 0.375, 0.3223], ["P", 0.625, 0.625, 0.3223], ["P", 0.875, 0.875, 0.3223], ["In", 0.0, 0.0, 0.2762], ["In", 0.25, 0.25, 0.2762], ["In", 0.0, 0.5, 0.2762], ["In", 0.25, 0.75, 0.2762], ["In", 0.5, 0.0, 0.2762], ["In", 0.75, 0.25, 0.2762], ["In", 0.5, 0.5, 0.2762], ["In", 0.75, 0.75, 0.2762], ["P", 0.125, 0.375, 0.2302], ["P", 0.375, 0.125, 0.2302], ["P", 0.125, 0.875, 0.2302], ["P", 0.375, 0.625, 0.2302], ["P", 0.625, 0.375, 0.2302], ["P", 0.875, 0.125, 0.2302], ["P", 0.625, 0.875, 0.2302], ["P", 0.875, 0.625, 0.2302], ["In", 0.0, 0.25, 0.1842], ["In", 0.25, 0.0, 0.1842], ["In", 0.0, 0.75, 0.1842], ["In", 0.25, 0.5, 0.1842], ["In", 0.5, 0.25, 0.1842], ["In", 0.75, 0.0, 0.1842], ["In", 0.5, 0.75, 0.1842], ["In", 0.75, 0.5, 0.1842], ["P", 0.125, 0.125, 0.1381], ["P", 0.375, 0.375, 0.1381], ["P", 0.125, 0.625, 0.1381], ["P", 0.375, 0.875, 0.1381], ["P", 0.625, 0.125, 0.1381], ["P", 0.875, 0.375, 0.1381], ["P", 0.625, 0.625, 0.1381], ["P", 0.875, 0.875, 0.1381], ["In", 0.0003, 0.9951, 0.0882], ["In", 0.2563, 0.2414, 0.093], ["In", 0.0042, 0.4969, 0.0936], ["In", 0.247, 0.7546, 0.0901], ["In", 0.5, 0.0001, 0.0907], ["In", 0.7555, 0.2408, 0.0915], ["In", 0.5029, 0.4998, 0.0921], ["In", 0.7535, 0.7474, 0.0914], ["P", 0.1216, 0.3601, 0.0512], ["P", 0.3661, 0.113, 0.0429], ["P", 0.1297, 0.8769, 0.0375], ["P", 0.3735, 0.6236, 0.0473], ["P", 0.6301, 0.3705, 0.048], ["P", 0.8622, 0.1074, 0.0409], ["P", 0.6297, 0.8749, 0.0471], ["P", 0.8875, 0.6256, 0.0477], ["In", 0.9985, 0.2383, 0.0046], ["In", 0.2512, 0.9983, 0.9847], ["In", 0.0148, 0.7301, 0.9965], ["In", 0.2495, 0.4838, 0.0096], ["In", 0.4858, 0.2589, 0.0081], ["In", 0.7455, 0.9687, 0.99], ["In", 0.5026, 0.7485, 0.0046], ["In", 0.772, 0.486, 0.007], ["O", 0.0268, 0.6413, 0.6829], ["O", 0.4975, 0.5206, 0.9305], ["O", 0.7489, 0.353, 0.5871], ["O", 0.6785, 0.2662, 0.7221], ["O", 0.8372, 0.3029, 0.5027], ["O", 0.6477, 0.331, 0.8039], ["O", 0.8587, 0.8139, 0.8388], ["O", 0.5034, 0.3643, 0.66], ["O", 0.7743, 0.3827, 0.8764], ["O", 0.08, 0.1958, 0.5019], ["O", 0.2214, 0.7872, 0.5373], ["Al", 0.5602, 0.5025, 0.6609], ["Al", 0.7215, 0.6271, 0.7652], ["O", 0.1429, 0.1353, 0.8631], ["O", 0.4091, 0.8734, 0.4829], ["Al", 0.8428, 0.1438, 0.8769], ["Hf", 0.2463, 0.3272, 0.773], ["Al", 0.5775, 0.2506, 0.6811], ["Hf", 0.5183, 0.4856, 0.8205], ["Hf", 0.293, 0.3607, 0.6535], ["Hf", 0.287, 0.8464, 0.7348], ["O", 0.8825, 0.3128, 0.6549], ["Al", 0.7104, 0.9863, 0.5104], ["O", 0.9388, 0.2282, 0.9048], ["O", 0.342, 0.3786, 0.5921], ["Hf", 0.8758, 0.6428, 0.5812], ["O", 0.5096, 0.5968, 0.6206], ["Al", 0.9173, 0.5418, 0.8264], ["O", 0.3727, 0.3686, 0.4922], ["Hf", 0.1214, 0.5703, 0.9175], ["Al", 0.2664, 0.6101, 0.8005], ["O", 0.1978, 0.7288, 0.8241], ["O", 0.6297, 0.7514, 0.786], ["Hf", 0.4623, 0.9108, 0.9204], ["O", 0.4773, 0.1767, 0.7134], ["O", 0.29, 0.0035, 0.717], ["Hf", 0.8215, 0.1765, 0.6891], ["O", 0.7126, 0.7086, 0.717], ["Al", 0.7518, 0.85, 0.6226], ["O", 0.8548, 0.9955, 0.8814], ["O", 0.3506, 0.199, 0.8024], ["Hf", 0.7924, 0.3701, 0.7656], ["O", 0.4472, 0.0125, 0.6522], ["O", 0.8746, 0.0482, 0.7265], ["O", 0.3624, 0.369, 0.9823], ["O", 0.7526, 0.9429, 0.7831], ["O", 0.288, 0.3243, 0.7151], ["O", 0.5832, 0.617, 0.8662], ["O", 0.0032, 0.7068, 0.9329], ["O", 0.1302, 0.3484, 0.6468], ["Hf", 0.7861, 0.897, 0.7224], ["O", 0.8912, 0.4918, 0.542], ["O", 0.285, 0.1676, 0.5513], ["Hf", 0.9054, 0.8294, 0.9056], ["O", 0.0568, 0.8494, 0.8706], ["O", 0.5268, 0.2438, 0.9444], ["O", 0.045, 0.8773, 0.6621], ["Al", 0.4911, 0.8358, 0.5276], ["Hf", 0.0382, 0.7947, 0.8079], ["O", 0.5877, 0.5532, 0.7692], ["O", 0.4844, 0.6941, 0.5374], ["O", 0.8988, 0.5293, 0.6279], ["O", 0.9093, 0.7785, 0.7229], ["O", 0.225, 0.9822, 0.5913], ["Hf", 0.6471, 0.6126, 0.9329], ["O", 0.9786, 0.1295, 0.659], ["O", 0.114, 0.2186, 0.7748], ["O", 0.9033, 0.4044, 0.8062], ["O", 0.8616, 0.1381, 0.8215], ["O", 0.6148, 0.0042, 0.9446], ["O", 0.4364, 0.789, 0.6875], ["Al", 0.4021, 0.6616, 0.6535], ["O", 0.972, 0.5336, 0.8789], ["Hf", 0.3734, 0.0748, 0.5966], ["Al", 0.5787, 0.1268, 0.9157], ["O", 0.0808, 0.6349, 0.588], ["Hf", 0.5086, 0.2333, 0.7732], ["Al", 0.0173, 0.2624, 0.6369], ["O", 0.5166, 0.7427, 0.9368], ["O", 0.422, 0.9172, 0.5674], ["O", 0.5023, 0.1832, 0.5798], ["O", 0.2784, 0.9672, 0.9182], ["O", 0.3426, 0.6712, 0.7586], ["O", 0.2896, 0.5418, 0.6557], ["Hf", 0.3088, 0.1106, 0.8548], ["Hf", 0.8522, 0.6256, 0.6866], ["O", 0.1286, 0.5812, 0.9791], ["O", 0.0966, 0.4191, 0.5031], ["O", 0.6084, 0.887, 0.8506], ["O", 0.642, 0.6292, 0.9938], ["Al", 0.3667, 0.0982, 0.6882], ["O", 0.1462, 0.6404, 0.4861], ["O", 0.755, 0.736, 0.9067], ["O", 0.7823, 0.5152, 0.9425], ["Al", 0.968, 0.9857, 0.6431], ["O", 0.3821, 0.5781, 0.8364], ["Hf", 0.9384, 0.8982, 0.5418], ["Hf", 0.9761, 0.1297, 0.7751], ["Hf", 0.3985, 0.6388, 0.8971], ["O", 0.6272, 0.2862, 0.5241], ["O", 0.4043, 0.8955, 0.9789], ["O", 0.6102, 0.852, 0.6286], ["Al", 0.5324, 0.8991, 0.67], ["O", 0.982, 0.9664, 0.7966], ["Al", 0.661, 0.3082, 0.8599], ["Hf", 0.4357, 0.3277, 0.5489], ["O", 0.6918, 0.1753, 0.8835], ["O", 0.6771, 0.1846, 0.6461], ["O", 0.9906, 0.0017, 0.5881], ["O", 0.4277, 0.3858, 0.7839], ["O", 0.2771, 0.9627, 0.8302], ["Al", 0.2906, 0.846, 0.5804], ["O", 0.8501, 0.9538, 0.4931], ["O", 0.1214, 0.8314, 0.7532], ["O", 0.7067, 0.4926, 0.6634], ["Hf", 0.7197, 0.4432, 0.5303], ["O", 0.5578, 0.0965, 0.7995], ["Al", 0.8521, 0.9664, 0.8253], ["Hf", 0.1246, 0.0983, 0.5561], ["O", 0.2946, 0.2515, 0.9009], ["Hf", 0.1218, 0.2286, 0.9126], ["Hf", 0.4068, 0.3707, 0.9213], ["O", 0.7111, 0.5954, 0.5671], ["Al", 0.0561, 0.7861, 0.7045], ["O", 0.3993, 0.8052, 0.8761], ["O", 0.8804, 0.8855, 0.9637], ["O", 0.5225, 0.3624, 0.8683], ["O", 0.2096, 0.7531, 0.6897], ["O", 0.4432, 0.8601, 0.7653], ["O", 0.5417, 0.4642, 0.5492], ["O", 0.2368, 0.7003, 0.9098], ["O", 0.8891, 0.3577, 0.9789], ["Hf", 0.1629, 0.6449, 0.6438], ["O", 0.8193, 0.9533, 0.6559], ["O", 0.6192, 0.9299, 0.7147], ["Hf", 0.9788, 0.3372, 0.5319], ["O", 0.124, 0.1466, 0.967], ["O", 0.7772, 0.6031, 0.8164], ["O", 0.2881, 0.4968, 0.9098], ["O", 0.8097, 0.5204, 0.7381], ["O", 0.4833, 0.5855, 0.6955], ["Hf", 0.5791, 0.9323, 0.7917], ["Al", 0.1141, 0.6839, 0.5372], ["O", 0.7343, 0.0628, 0.5568], ["Hf", 0.6953, 0.7406, 0.8468], ["O", 0.9932, 0.6419, 0.7986], ["O", 0.8936, 0.256, 0.7388], ["O", 0.6318, 0.075, 0.4772], ["O", 0.8125, 0.8273, 0.5732], ["O", 0.4615, 0.0688, 0.8887], ["Hf", 0.2295, 0.8494, 0.8729], ["Al", 0.5563, 0.6042, 0.5694], ["O", 0.078, 0.9786, 0.5146], ["O", 0.0263, 0.2374, 0.5814], ["O", 0.972, 0.7344, 0.5325], ["O", 0.8172, 0.721, 0.6371], ["Al", 0.8016, 0.4198, 0.6321], ["O", 0.3034, 0.7359, 0.617], ["O", 0.2048, 0.4785, 0.7921], ["Hf", 0.5029, 0.6988, 0.7419], ["O", 0.3169, 0.1797, 0.645], ["Hf", 0.8978, 0.4035, 0.9161], ["Hf", 0.6697, 0.1979, 0.58], ["O", 0.6345, 0.8578, 0.5112], ["O", 0.6575, 0.5547, 0.4836], ["O", 0.082, 0.3936, 0.9243]]}, "definitions": "The barrier for holes is the channel's valence edge less the insulator's, and that for electrons is the insulator's conduction edge less the channel's. By our own rule, the glass's valence edge passes over one filled level for every 20 anions, which in oxides usually puts it 0.2 to 0.7 eV under the highest, and with nitrogen can put it further. Its conduction edge passes over up to as many empty levels that are spread over fewer than ten atoms.", "run_times": ["r²SCAN and HSE06 on the channel's crystal in our DFT code (8 atoms): 28 s on 16 vCPUs (AMD EPYC).", "melt, quench and vibrations of the glass with PET-MAD, 6 runs (112 atoms): 1,629 to 2,533 s each on 4 vCPUs (AMD EPYC).", "r²SCAN relaxation of the glass in our DFT code, 6 runs (112 atoms): 223 to 724 s each on 16 vCPUs (AMD EPYC, Intel Xeon).", "levels of the glass in our DFT code, once with HSE06 and twice with dielectric-dependent PBE0, 6 runs (112 atoms): 414 to 774 s each on 16 vCPUs (AMD EPYC, Intel Xeon).", "melt and quench of the insulator on the channel with PET-MAD, 10 runs (254 atoms): 1,169 to 1,698 s each on 16 vCPUs (AMD EPYC).", "r²SCAN relaxation of the stack in our DFT code, 10 runs (254 atoms): 246 to 497 s each on 16 vCPUs (AMD EPYC, Intel Xeon)."]}